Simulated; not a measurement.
{"formula": "Sr2Ag3In4Sn", "space_group": "P-4m2", "property": "orbital make-up of the electronic states", "method": {"name": "r²SCAN, with Löwdin's projections of the states", "program": "our DFT code", "known_error": "In our tests on 61 crystals, our DFT code and VASP agreed within 0.05 eV on a centre and 1 point on a share nine times in ten, but another choice of orbitals often changes a share by 10 to 60% of itself, and typically moves a centre by 0.1 eV, or by 0.3 for an early metal's d and 0.7 for a metal's p."}, "notes": ["Our DFT code projects the states on free atoms' orbitals, made orthogonal by Löwdin's method, and our own script averages over energy, so counts and shares are approximate.", "A shell's centre is the mean energy of the middle 80% of its filled states, over all its element's atoms, and its marks are the means around their 10% and 90% points. Its count includes its share of the bonds, so a formally empty shell has one too.", "Energies are from the Fermi level, and states are counted down to −12 eV, or −17 for In 5s, In 5p, Sn 5s and Sn 5p. A shell may have gaps between its marks, so its centre is a mean and needn't be a level. Weight in a distant band can pull a mark far out, and the centre too.", "Densities of states are of both spins, and are converged to about 5%, except beside narrow peaks and in dips. Those at the Fermi level are averaged over about 0.1 eV, so beside a steep edge they take in its tail.", "The rest of the states lies in shells that aren't named, such as most elements' outer s, or in no orbital, as between the atoms. Most metals' empty p shells aren't projected on, so their neighbours' counts and shares take in part of that weight.", "The empty d shell of Sr is projected on for the shares, and not for the counts.", "The d shell of Sr is wide enough to take in part of the neighbours' states, so its weight at the Fermi level can be too high.", "These states are calculated without spin–orbit coupling, which would split In 5p and Sn 5p."], "structure": {"cell": {"a": 4.591, "c": 12.351}, "sites": [["Sr", "2g", 0, 0.5, 0.2573], ["Ag", "1a", 0, 0, 0], ["Ag", "2g", 0, 0.5, 0.636], ["In", "1c", 0.5, 0.5, 0.5], ["In", "1d", 0, 0, 0.5], ["In", "2g", 0, 0.5, 0.8559], ["Sn", "1b", 0.5, 0.5, 0]], "relaxed_in": "r²SCAN", "starting_structure": "a calculated one from the Alexandria database"}, "values": {"filled_shells": {"Ag 4d": {"electrons_per_atom": 9.8, "centre_eV": -5.07, "lower_mark_eV": -5.7, "upper_mark_eV": -4.3}, "In 5s": {"electrons_per_atom": 1.4, "centre_eV": -5.49, "lower_mark_eV": -8.3, "upper_mark_eV": -1.6}, "In 5p": {"electrons_per_atom": 2.5, "centre_eV": -2.42, "lower_mark_eV": -6.4, "upper_mark_eV": -0.4}, "Sn 5s": {"electrons_per_atom": 1.3, "centre_eV": -7.58, "lower_mark_eV": -9.4, "upper_mark_eV": -3.0}, "Sn 5p": {"electrons_per_atom": 2.9, "centre_eV": -3.1, "lower_mark_eV": -6.7, "upper_mark_eV": -0.7}}, "states_at_the_fermi_level_per_eV_per_atom": 0.38, "mean_states_per_eV_per_atom_in_ranges_from_the_fermi_level": {"−1.5 to 0 eV": 0.44, "−0.3 to 0 eV": 0.41, "0 to 0.3 eV": 0.35, "0 to 1.5 eV": 0.3}, "shares_at_the_fermi_level_percent": {"In 5p": 52, "Sr 4d": 21, "Sn 5p": 7, "In 5s": 5, "Ag 4d": 4, "Sn 5s": 1, "the rest": 9}, "states_at_the_fermi_level_per_eV_per_atom_of_its_element": {"Sr 4d": 0.4, "Ag 4d": 0.056, "In 5s": 0.05, "In 5p": 0.5, "Sn 5s": 0.041, "Sn 5p": 0.25}}, "ground_state": {"method": "r²SCAN", "program": "our DFT code", "energy_above_hull_meV_per_atom": 35, "magnetic_order": "none"}, "notes_on_the_results": {"notes": ["Within 1.5 eV of the Fermi level the density of states, per eV and atom and averaged over about 0.1 eV, is highest (0.52) at −0.80 eV. It stays above half of that from −2.83 to +0.72 eV, which reaches beyond those 1.5 eV. Within 1.5 eV of the Fermi level it is lowest (0.24) at +1.00 eV."]}, "run_times": {"this_property": ["Our DFT code, r²SCAN single point with density of states, 2 runs (10 atoms, 192 k-points, 1,176-point k-mesh for the density of states): 29 to 58 s each on 16 vCPUs (AMD EPYC).", "Of these, the runs added for the analysis of the shells (methods run: r²SCAN) used 15 vCPU-minutes.", "Of these, the runs added for the analysis of the Fermi level (methods run: r²SCAN) used 7.7 vCPU-minutes.", "A calculation may also rest on runs that weren't added for it."]}}